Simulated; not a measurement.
{"formula": "CaMgS2", "space_group": "R-3m", "property": "relaxed structure and formation energy", "method": {"name": "r²SCAN", "program": "dft", "known_error": "On compounds other than oxides and halides in our tests, it missed measured formation enthalpies by 0.06 eV per atom and volumes by 1.6% on average. Its competing phases and elements may have used one too. Put on one zero, their energies agreed within 0.13 meV per atom in nine of ten, but about one magnetic run in fifty ended in another state."}, "notes": ["A learned potential took the relaxation's first steps, and DFT finished it. No distortion of lower symmetry was looked for, except any that an order of spins or orbitals brings, so the crystal may be unstable against one.", "The hull is built from a list of measured and predicted phases of these elements, in the same method. Most of those were relaxed by a learned potential and then loosely by DFT, which in a few left the potential's cell as it was.", "The formation energy is relative to fcc Ca, hcp Mg and orthorhombic S₈.", "Our list of phases has no other structure of this formula, so none was compared.", "The relaxed crystal is itself among the listed phases, one from the Materials Project.", "The gap in r²SCAN is typically 20 to 30% too narrow, by our tests."], "values": {"formation_energy_eV_per_atom": -2.04, "energy_above_hull_meV_per_atom": 28, "cohesive_energy_eV_per_atom": 4.47, "band_gap_eV": 3.2, "gap_is_direct": false, "least_direct_gap_eV": 4.2, "density_g_per_cm3": 2.63, "volume_Å3_per_atom": 20.25, "magnetic_order": "none", "dimensions_of_bonding": 3, "is_polar": false, "nearest_neighbours_Å": {"Mg–S": 2.65, "Ca–S": 2.8}, "neighbours": {"Ca": "6 S at 2.80 Å [CaS₆ octahedron, angles 87 to 93°]", "Mg": "6 S at 2.65 Å [MgS₆ octahedron, angles 87 to 93°]", "S": "3 Mg at 2.65 Å and 3 Ca at 2.80 Å"}, "shortest_distances_of_other_pairs_Å": {"Ca–Mg": 3.85, "Ca–Ca": 3.86, "Mg–Mg": 3.86}, "lowest_mixture_of_other_formulas": [{"formula": "CaS", "space_group": "Fm-3m", "share_of_atoms": 0.5, "formation_energy_eV_per_atom": -2.461, "structure_is_from": "the Materials Project"}, {"formula": "MgS", "space_group": "Fm-3m", "share_of_atoms": 0.5, "formation_energy_eV_per_atom": -1.677, "structure_is_from": "the Materials Project"}], "energy_above_that_mixture_meV_per_atom": 28}, "structure": {"cell": {"a": 3.855, "c": 18.884}, "sites": [["Ca", "3a", 0, 0, 0], ["Mg", "3b", 0, 0, 0.5], ["S", "6c", 0, 0, 0.2431]], "relaxed_in": "r²SCAN", "before_relaxation": {"source": "a calculated one from the Materials Project", "space_group": "R-3m", "cell": {"a": 3.876, "c": 18.921}, "sites": [["Ca", "3a", 0, 0, 0], ["Mg", "3b", 0, 0, 0.5], ["S", "6c", 0, 0, 0.2429]]}}, "notes_on_the_results": {"notes": ["Through its 6 S, Ca shares edges with 6 Ca and 6 Mg, and corners with 6 Mg. Through its 6 S, Mg shares edges with 6 Ca and 6 Mg, and corners with 6 Ca.", "No moments survive from a start with parallel spins.", "The band gap is indirect, from Γ to the zone-boundary point k = (0, 0.5, 1). The least direct gap lies at the zone-boundary point k = (0, 0.5, 1). Here k is in the reciprocal axes of the conventional cell."]}, "run_times": {"relaxation_and_ground_state": ["r²SCAN single point, 2 runs (4 atoms): 3 s (108 k-points, spin-polarised) and 4 s (500 k-points) on 4 vCPUs.", "r²SCAN relaxation (4 atoms, 108 k-points, 3 steps): 5 s on 4 vCPUs (Intel Xeon 6975P-C).", "r²SCAN single point with band energies, 2 runs (4 atoms, 108 k-points): 3 s (bands at 8 k-points) and 5 s (bands at 88 k-points) on 4 vCPUs (Intel Xeon 6975P-C).", "Together these used 80 vCPU-seconds."]}}